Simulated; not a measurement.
{"formula": "LaScO2S", "space_group": "P4mm", "property": "Seebeck coefficient against doping and temperature", "of": {"carriers": "electrons"}, "method": {"name": "Boltzmann equation at a constant relaxation time, on r²SCAN's bands with spin–orbit coupling", "program": "The DFT code and BoltzTraP2 26.3.1", "known_error": "In our only tests with gaps over 1 eV in r²SCAN, on three oxides and TiCoSb, whose gaps reach 2.2 eV, it fell short of all 14 measured coefficients, typically by a third."}, "notes": ["BoltzTraP2 interpolated the bands from 134 k-points that symmetry leaves distinct, and misses further points near the edges by about 1 meV.", "Each mass is that of one parabolic band with as many electrons and the same conductivity or Seebeck coefficient.", "The values without an axis are for grains of all orientations side by side.", "While one sign of carrier conducts, the coefficient depends on how the relaxation time changes with energy, and not on its length. The second set of values has scattering in proportion to the density of states, which in doped crystals missed measurements by more, nearly always falling short, and sometimes had the wrong sign.", "Doping only moves the Fermi level in the static crystal's bands, which is crude at 10²¹ per cm³. Phonon drag and polarons are left out, and whether the crystal can be so doped or so heated isn't calculated.", "The remaining notes are on the crystal's structure and ground state.", "The gap in r²SCAN is typically 20 to 30% too narrow, by our tests."], "structure": {"cell": {"a": 3.963, "c": 5.85}, "sites": [["La", "1a", 0, 0, 0], ["Sc", "1b", 0.5, 0.5, 0.35], ["O", "2c", 0.5, 0, 0.2405], ["S", "1b", 0.5, 0.5, 0.7776]], "relaxed_in": "r²SCAN", "starting_structure": "a calculated one from the Alexandria database"}, "values": {"net_doping_per_cm3": [1e+18, 1e+19, 1e+20, 1e+21], "seebeck_coefficient_microvolt_per_K": {"300 K": [-548, -351, -168, -72], "600 K": [-664, -466, -276, -136], "900 K": [-746, -548, -354, -186]}, "seebeck_coefficient_with_scattering_by_density_of_states_microvolt_per_K": {"300 K": [-490, -295, -118, -2], "600 K": [-581, -384, -192, -36], "900 K": [-644, -446, -251, -79]}, "seebeck_coefficient_by_axis_microvolt_per_K": {"a": {"300 K": [-550, -353, -170, -67], "600 K": [-664, -466, -276, -136], "900 K": [-749, -551, -357, -190]}, "c": {"300 K": [-544, -348, -165, -83], "600 K": [-663, -466, -277, -137], "900 K": [-741, -543, -348, -176]}}, "conductivity_over_relaxation_time_1e18_per_ohm_m_s": {"300 K": [0.028, 0.28, 2.7, 22], "600 K": [0.024, 0.24, 2.3, 20], "900 K": [0.02, 0.2, 1.9, 17]}, "conductivity_over_relaxation_time_by_axis_1e18_per_ohm_m_s": {"a": {"300 K": [0.028, 0.28, 2.7, 22], "600 K": [0.024, 0.24, 2.4, 20], "900 K": [0.02, 0.2, 2.0, 17]}, "c": {"300 K": [0.027, 0.27, 2.6, 21], "600 K": [0.023, 0.23, 2.2, 19], "900 K": [0.019, 0.19, 1.8, 16]}}, "fermi_level_above_the_conduction_band_bottom_eV": {"300 K": [-0.1, -0.04, 0.04, 0.19], "600 K": [-0.26, -0.14, -0.02, 0.16], "900 K": [-0.46, -0.28, -0.1, 0.11]}, "conductivity_mass_in_electron_masses": {"300 K": [1.0, 1.0, 1.1, 1.3], "600 K": [1.2, 1.2, 1.2, 1.4], "900 K": [1.4, 1.4, 1.5, 1.7]}, "seebeck_mass_in_electron_masses": {"300 K": [1.5, 1.5, 1.6, 2.5], "600 K": [1.9, 1.9, 1.9, 2.7], "900 K": [2.4, 2.4, 2.4, 2.8]}, "highest_power_factor_over_relaxation_time_1e10_W_per_m_K2_s": {"300 K": 11, "600 K": 36, "900 K": 58}, "doping_at_that_power_factor_per_cm3": {"300 K": 1e+21, "600 K": 1e+21, "900 K": 1e+21}, "seebeck_coefficient_at_that_power_factor_microvolt_per_K": {"300 K": -72, "600 K": -136, "900 K": -186}, "with_a_coefficient_of_at_least_100_microvolt_per_K": {"highest_power_factor_over_relaxation_time_1e10_W_per_m_K2_s": {"300 K": 7.9}, "doping_at_that_power_factor_per_cm3": {"300 K": 2e+20}, "seebeck_coefficient_at_that_power_factor_microvolt_per_K": {"300 K": -120}}, "gap_of_these_bands_eV": 3.46}, "ground_state": {"method": "r²SCAN", "program": "dft", "energy_above_hull_meV_per_atom": 29, "magnetic_order": "none"}, "notes_on_the_results": {"notes": ["The bands have a gap of 3.46 eV, against a gap of 3.52 eV without spin–orbit coupling. r²SCAN puts empty f bands too low and filled ones too high, so these results would be unreliable if the narrow f bands of La lay near a band edge, which this calculation doesn't tell.", "Within 0.3 eV of their bottom, the conduction bands have minima at R (2 valleys), at M (one valley, 0.18 eV higher) and at Γ (one valley, 0.19 eV higher). Valleys with a barrier of under 15 meV between them count as one.", "The highest power factor is sought among the dopings of 10¹⁷ to 10²¹ per cm³ that give the coefficient the carriers' own sign, and leave the Fermi level within 0.5 eV of the gap. At 300, 600 and 900 K it is still rising at one of those limits. At 300 K its coefficient is under 100 μV/K in size, so the carriers' own conduction of heat would leave a poor thermoelectric."]}, "run_times": {"this_property": ["r²SCAN+SOC single point with band energies, 2 runs (5 atoms, 96 k-points): 8 s (bands at 17 k-points) and 15 s (bands at 50 k-points) on 4 vCPUs (Intel Xeon).", "r²SCAN+SOC single point with band energies (5 atoms, 96 k-points, bands at 103 k-points): 8 s on 16 vCPUs (Intel Xeon).", "BoltzTraP2, band interpolation and Boltzmann transport (5 atoms, 16 bands, 134 irreducible k-points): 9 s on 4 vCPUs (Intel Xeon).", "BoltzTraP2, band interpolation and search for valleys (5 atoms, 16 bands, 134 irreducible k-points): 3 s on 4 vCPUs (Intel Xeon).", "Together these used 4.5 vCPU-minutes."]}}